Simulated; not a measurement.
{"formula": "Zn3BeTe4", "space_group": "P-43m", "property": "point defect", "of": {"defect": "Zn on Te's site"}, "method": {"name": "DD-RSH-CAM supercell at one k-point, with the atoms held where r²SCAN+rVV10 left them after a search in PBEsol, and corrected for its size", "program": "VASP 6.6.1, with our DFT code for the band gap and the permittivities, and pydefect 0.10.1 for the correction"}, "notes": ["Charges from +2 to −4 were calculated, in a supercell of 48 atoms whose images lie 10.3 Å apart. There, at one mean-value k-point, away from Γ, VASP relaxed 21 defect structures with PBEsol, and then, with r²SCAN+rVV10, the best at each charge that the defect held. A relaxation stops, often at its first step in the second functional, once it is predicted to gain under 4 meV more in the first or 8 meV in the second, and that gain is counted. One that runs out of steps may have up to 50 meV left. The size correction (after Kumagai and Oba) uses a static permittivity of 9.8.", "VASP then ran DD-RSH-CAM on seven of the defect's structures and on the perfect cell, with the atoms held. Those are the states that were stable in r²SCAN or might become so, and the hybrid hasn't tested any other charge. The valence-band top is the perfect cell's highest level, moved by r²SCAN's step from its k-point to the true top, and the gap of 3.2 eV is DD-RSH-CAM's by our DFT code. These values leave out spin–orbit coupling, which narrows the ground state's gap by 0.28 eV. DD-RSH-CAM's share of exact exchange falls from 100% at short range to 13% at long range, which is the inverse of the crystal's electronic permittivity, and is half way between at 0.4 Å.", "Only the nearest neighbours are listed, so longer bonds may be left out.", "The remaining notes are on the crystal's structure and ground state.", "The gap in r²SCAN+rVV10 is typically 20 to 30% too narrow, by our tests.", "With spin–orbit coupling a gap in r²SCAN+rVV10 is usually too narrow, so it needn't be nearer the real one than the gap without."], "caution": "Some of these results are doubtful; see the notes after them.", "structure": {"cell": {"a": 5.972}, "sites": [["Zn", "3c", 0, 0.5, 0.5], ["Be", "1a", 0, 0, 0], ["Te", "4e", 0.2393, 0.2393, 0.2393]], "relaxed_in": "r²SCAN+rVV10", "starting_structure": "a calculated one, made by putting other elements into a structure from the Materials Project or the Crystallography Open Database and relaxing it with the learned potential PET-OMat"}, "values": {"host_band_gap_eV": 3.15, "stable_charges": [2, 1, 0, -1, -2], "transition_levels": [{"charges": "+2/+1", "above_valence_band_eV": 0.92, "below_conduction_band_eV": 2.24}, {"charges": "+1/0", "above_valence_band_eV": 1.12, "below_conduction_band_eV": 2.03}, {"charges": "0/-1", "above_valence_band_eV": 1.72, "below_conduction_band_eV": 1.44}, {"charges": "-1/-2", "above_valence_band_eV": 2.29, "below_conduction_band_eV": 0.86}]}, "ground_state": {"method": "r²SCAN+rVV10", "program": "our DFT code", "energy_above_hull_meV_per_atom": 12, "magnetic_order": "none"}, "notes_on_the_results": {"notes": ["As the Fermi level rises through the gap, the defect's charge goes from +2 to +1, then 0, then −1, then −2. (+2/+1) lies 0.92 eV above the valence-band top and 2.24 eV below the conduction-band bottom. (+1/0) lies 1.12 eV above the valence-band top and 2.03 eV below the conduction-band bottom. (0/−1) lies 1.72 eV above the valence-band top and 1.44 eV below the conduction-band bottom. (−1/−2) lies 2.29 eV above the valence-band top and 0.86 eV below the conduction-band bottom.", "Counting from the valence-band top, the study from r²SCAN+rVV10's energies, in HSE06's gap of 2.8 eV, has (+2/+1) at 0.58 eV; (+1/0) at 0.77 eV; (0/−1) at 1.35 eV; (−1/−2) at 1.86 eV. That puts (+2/+1) 2.20 eV, (+1/0) 2.00 eV, (0/−1) 1.43 eV and (−1/−2) 0.92 eV below HSE06's conduction-band bottom.", "At a charge of −2, it has 1 Be at 2.18 Å and 3 Zn at 2.41 to 2.48 Å, where Te had 1 Be at 2.48 Å and 3 Zn at 2.63 Å, and lies 0.6 Å off the site, and one Zn atom has moved 1.3 Å towards the defect's site. At a charge of −1, with one unpaired electron and 63% of the atoms' spin on two Zn and one Be, it has 1 Be at 2.26 Å and 3 Zn at 2.44 to 2.56 Å, where Te had 1 Be at 2.48 Å and 3 Zn at 2.63 Å, and lies 0.5 Å off the site, and 2 Zn atoms have moved 0.8 to 0.9 Å off their sites. At a charge of 0, it has 1 Be at 2.31 Å and 3 Zn at 2.56 to 2.70 Å, where Te had 1 Be at 2.48 Å and 3 Zn at 2.63 Å, and lies 0.4 Å off the site, and 2 Zn atoms have moved 0.8 to 0.9 Å off their sites. At a charge of +1, with one unpaired electron and 51% of the atoms' spin on one Be and one Zn, it has 1 Be at 2.34 Å and 2 Zn at 2.60 to 2.66 Å, where Te had 1 Be at 2.48 Å and 3 Zn at 2.63 Å (of which 1 Zn is now 3.55 Å away), and lies 0.5 Å off the site. At a charge of +2, it has 1 Be at 2.57 Å and 2 Zn at 2.85 Å, where Te had 1 Be at 2.48 Å and 3 Zn at 2.63 Å (of which 1 Zn is now 3.90 Å away), and lies 0.8 Å off the site.", "The charge +1 is stable by only 0.10 eV, which is within this method's error, so it may not be stable at all."], "on_the_method": {"known_error": "This sort of defect wasn't checked systematically, but donors' levels deeper than 0.1 eV were 0.4 eV from measured ones on average, and anion vacancies' 0.2 eV."}}, "run_times": {"this_property": ["Our DFT code, r²SCAN DFPT permittivity and Born charges with their ground state (8 atoms, 5×5×5 k-mesh, further k-points of its own for the field's response): 41 s on 4 vCPUs (Intel Xeon 6975P-C).", "Our DFT code, RPA@r²SCAN dielectric matrix at one q-point with its ground state (8 atoms, 4 k-points, 889 empty bands, 150 eV screening cutoff): 7 s on 16 vCPUs (AMD EPYC).", "Our DFT code, DD-RSH-CAM single point (8 atoms, 54 k-points): 14 s on 16 vCPUs (AMD EPYC).", "Our DFT code, r²SCAN single point, 2 runs (8 atoms): 6 s (54 k-points) and 8 s (256 k-points) on 4 vCPUs (AMD EPYC).", "Our DFT code, r²SCAN single point with band energies, 2 runs (8 atoms, 54 k-points): 5 s (bands at 4 k-points) and 8 s (bands at 19 k-points) on 4 vCPUs (AMD EPYC).", "Our DFT code, HSE06 single point (8 atoms, 54 k-points): 18 s on 16 vCPUs (AMD EPYC).", "Our DFT code, r²SCAN single point with band energies (8 atoms, 5×5×5 k-mesh, bands at 4 k-points): 9 s on 4 vCPUs (AMD EPYC).", "Our DFT code, r²SCAN DFPT Γ-point phonons, permittivity and Born charges with their ground state (8 atoms, 5×5×5 k-mesh, further k-points of its own for the field's response): 93 s on 4 vCPUs (Intel Xeon Platinum 8124M).", "pydefect, finite-size charge corrections, 35 runs: 2 to 3 s each on 4 vCPUs, summing to 87 s.", "Its runs, timed or not, include those on the perfect crystal, and the semilocal search for the defect's structures."]}}